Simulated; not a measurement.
{"material": "amorphous Ge₃₈As₂₈Se₃₄", "family": "infrared chalcogenide glasses", "design": {"base": "Se", "second": "As", "second_percent": 28, "third": "Ge", "third_percent": 38, "fourth": null, "fourth_percent": 0}, "nominal_atomic_percent": {"As": 28.0, "Ge": 38.0, "Se": 34.0}, "method": "One cell of this glass, which learned potentials quenched from the melt and DFT then relaxed. One cell's values scatter about the glass's. The melts were cooled under a load, which was chosen to bring six trial glasses near their measured densities. So fast a quench leaves more disorder than a real glass has, and the composition may really crystallise or unmix. VASP then calculated the cells in r²SCAN+rVV10 at one k-point, without spin. A learned potential proposes how the ions follow a strain or a field, and directions in which it slides are pinned. That can leave one cell's modulus a fifth too high. The moduli are Voigt's averages, an upper bound. Neighbours are counted within 0.4 Å of the sum of their covalent radii but not across four-membered rings, and their means are over the atoms. The mean bond length averages each kind of bond's median. The formation energy is from the elements' crystals and molecules, with no correction. The electrons' responses are plain r²SCAN's. The spectrum is of independent electrons on a finer mesh, with the empty bands raised by HSE06's shift. Tauc's line is fitted where α is 100,000 to 400,000 per cm. The index is at 1550 nm, from that spectrum alone. The index leaves out the defects' absorption, below the Tauc gap or under 0.25 eV in r²SCAN. A nearly gapless cell's index can be a fifth from the others'.", "check_against_measurements": {"summary": "Against measurements on chalcogenide films and glasses, this method's mean error, and its root-mean-square error in a change, were: density 3% low and 4% (32 cases, and 1 with no value); Young's modulus 14% low and 20% (32 cases); index 7% high and 11% (18 cases); dielectric constant κ 4% high and 24% (8 cases, and 2 with no value); Tauc gap 22% low and 29% (27 cases). Over amorphous materials of all sorts, they were 1% high and 2% for 50 bond lengths, and 1% high and 13% for 53 coordination numbers. Between like materials the Tauc gap did no better than predicting no change. There were too few cases to judge dielectric constant κ. No formation energy or thermal conductivity was compared.", "properties": {"density": {"bar": "met", "least_change_taken_as_resolved": "10%"}, "Young's modulus": {"bar": "missed, with an error in a change of 20%, against a bar of 13% and 44% for predicting no change", "least_change_taken_as_resolved": "22%"}, "refractive index": {"bar": "missed, with an error in a change of 11%, against a bar of 3.5% and 22% for predicting no change", "least_change_taken_as_resolved": "13%"}, "mean bond length": {"bar": "missed, with an error in a change of 2.7% among films, against a bar of 2% and 22% for predicting no change", "least_change_taken_as_resolved": "4%"}, "mean coordination number": {"bar": "missed, with an error in a change of 13% (15% among films), against a bar of 10% and 69% for predicting no change", "least_change_taken_as_resolved": "17%"}}, "failed": {"Tauc gap, between like materials": "an error in a change of 29%, against a bar of 9% and 24% for predicting no change"}}, "atoms_in_the_cell": {"As": 28, "Ge": 38, "Se": 34}, "density_g_per_cm3": 4.776, "youngs_modulus_gpa": 31.54, "mean_coordination": 3.04, "mean_bond_length_angstrom": 2.461, "formation_energy_ev_per_atom": -0.047, "static_dielectric_constant": 16.246, "refractive_index": 3.575, "tauc_gap_ev": 0.95, "bulk_modulus_gpa": 23.901, "shear_modulus_gpa": 12.32, "electronic_dielectric_constant": 11.169, "hse06_gap_between_levels_at_gamma_ev": 1.097, "failures": [], "structure_from_the_learned_potential": {"cubic_cell_side_angstrom": 13.792, "positions_angstrom": {"As": [[11.235, 6.836, 7.914], [10.14, 9.056, 11.113], [8.741, 6.49, 2.877], [3.085, 4.252, 6.319], [1.38, 7.691, 11.535], [7.859, 0.87, 1.029], [13.468, 7.156, 9.903], [2.322, 10.787, 8.833], [9.648, 6.914, 6.065], [4.198, 12.61, 3.506], [8.164, 11.256, 3.044], [5.319, 5.936, 9.741], [5.575, 13.286, 8.485], [10.862, 3.745, 4.635], [7.575, 6.504, 12.935], [1.982, 13.118, 9.624], [13.247, 7.516, 6.037], [4.224, 0.099, 10.461], [3.728, 2.498, 10.087], [2.174, 11.201, 12.976], [7.911, 5.182, 6.655], [9.075, 3.024, 1.02], [7.653, 4.302, 2.654], [8.918, 13.634, 2.985], [13.254, 8.23, 13.001], [3.975, 13.713, 1.298], [3.935, 0.131, 6.745], [7.16, 7.4, 8.926]], "Ge": [[6.183, 9.498, 9.776], [2.964, 5.77, 12.24], [2.909, 9.297, 5.267], [5.989, 3.537, 9.805], [4.764, 10.976, 8.324], [12.068, 0.618, 13.531], [3.576, 8.869, 0.832], [8.063, 10.396, 11.185], [0.482, 10.011, 0.529], [5.459, 0.483, 4.835], [4.562, 5.879, 7.395], [0.711, 12.733, 11.714], [9.537, 6.897, 0.626], [1.209, 1.348, 8.166], [0.947, 6.843, 7.836], [8.43, 3.49, 4.841], [8.735, 7.047, 10.801], [7.954, 0.966, 5.022], [8.988, 9.354, 5.381], [13.499, 6.102, 0.464], [0.181, 0.923, 2.919], [10.612, 9.165, 8.719], [5.825, 11.181, 2.384], [9.033, 10.809, 0.757], [10.916, 6.248, 4.069], [9.728, 1.846, 8.127], [10.9, 1.842, 2.975], [7.513, 3.977, 13.082], [12.638, 4.785, 10.993], [5.55, 1.745, 1.561], [1.208, 12.986, 1.326], [13.382, 1.264, 6.131], [11.468, 0.95, 10.059], [4.026, 2.385, 7.628], [9.566, 13.071, 13.333], [13.077, 7.675, 3.461], [13.028, 9.919, 6.235], [2.626, 9.763, 11.066]], "Se": [[12.775, 11.716, 1.177], [4.731, 8.806, 11.557], [0.899, 0.833, 13.145], [11.226, 10.237, 4.697], [8.42, 12.75, 11.201], [6.086, 6.355, 5.611], [12.504, 10.585, 8.446], [11.25, 5.356, 13.664], [12.767, 2.558, 1.585], [8.748, 10.191, 7.687], [0.798, 4.501, 12.865], [5.226, 3.405, 13.698], [9.308, 13.71, 6.678], [11.751, 3.086, 6.795], [3.119, 7.901, 7.675], [5.397, 12.098, 0.197], [7.267, 9.731, 13.362], [12.15, 0.043, 4.345], [12.138, 12.581, 11.225], [10.659, 9.002, 0.967], [3.514, 6.435, 0.698], [1.199, 2.238, 4.637], [10.047, 5.397, 9.706], [4.943, 2.569, 3.752], [13.556, 2.197, 9.911], [5.352, 8.882, 2.539], [6.473, 2.759, 7.593], [10.923, 2.26, 12.013], [1.709, 9.368, 2.422], [5.024, 10.48, 6.015], [0.414, 5.638, 2.637], [1.2, 11.147, 5.707], [7.861, 2.78, 11.036], [1.299, 4.499, 7.878]]}}, "structure_relaxed_by_dft": {"cubic_cell_side_angstrom": 13.791, "positions_angstrom": {"As": [[11.396, 6.986, 7.766], [10.126, 9.085, 11.049], [8.811, 6.472, 2.81], [2.969, 4.244, 6.272], [1.393, 7.667, 11.587], [7.78, 0.983, 0.933], [13.452, 7.329, 9.945], [2.348, 10.692, 9.024], [9.664, 6.942, 6.04], [4.253, 12.694, 3.392], [8.337, 11.375, 2.896], [5.218, 5.904, 9.684], [5.452, 13.314, 8.594], [10.911, 3.67, 4.661], [7.561, 6.593, 12.93], [1.728, 12.942, 9.776], [13.262, 7.638, 6.115], [3.971, 0.085, 10.503], [3.545, 2.511, 10.047], [2.695, 10.75, 13.499], [7.97, 5.149, 6.693], [8.988, 3.135, 1.066], [7.606, 4.336, 2.74], [8.908, 13.754, 2.862], [13.281, 8.159, 13.085], [4.017, 0.046, 1.204], [3.888, 0.095, 6.741], [7.16, 7.29, 8.887]], "Ge": [[6.215, 9.427, 9.729], [2.974, 5.744, 12.219], [2.963, 9.454, 5.29], [5.864, 3.498, 9.82], [4.757, 10.972, 8.399], [12.148, 0.799, 13.662], [3.507, 8.853, 1.171], [8.048, 10.421, 11.082], [0.582, 9.887, 0.625], [5.465, 0.499, 4.85], [4.539, 5.832, 7.304], [0.267, 12.192, 11.861], [9.596, 6.858, 0.548], [1.098, 0.99, 8.106], [0.975, 6.885, 7.937], [8.458, 3.44, 4.869], [8.738, 7.044, 10.789], [7.964, 0.939, 5.005], [8.945, 9.344, 5.29], [13.669, 6.044, 0.52], [0.198, 0.895, 2.871], [10.63, 9.249, 8.646], [5.981, 11.381, 2.278], [9.256, 10.883, 0.547], [10.895, 6.138, 4.096], [9.724, 1.911, 8.05], [10.907, 1.889, 2.868], [7.449, 4.073, 13.095], [12.33, 4.902, 11.063], [5.57, 1.867, 1.606], [1.228, 12.928, 1.326], [13.269, 1.088, 6.115], [11.356, 1.017, 10.012], [3.958, 2.379, 7.575], [9.715, 13.128, 12.895], [12.908, 7.61, 3.506], [13.044, 10.068, 6.222], [2.747, 9.712, 11.277]], "Se": [[12.833, 11.65, 1.033], [4.848, 8.64, 11.527], [0.819, 0.551, 13.007], [11.254, 10.239, 4.65], [8.166, 12.768, 10.974], [6.163, 6.324, 5.595], [12.444, 10.797, 8.389], [11.377, 5.325, 13.589], [12.861, 2.65, 1.548], [8.693, 10.151, 7.612], [0.978, 4.438, 12.968], [5.153, 3.538, 13.731], [9.326, 13.701, 6.689], [11.871, 3.104, 6.824], [3.131, 7.904, 7.592], [5.599, 12.311, 0.097], [7.359, 9.825, 13.319], [12.09, 0.002, 4.195], [11.665, 12.58, 11.09], [10.684, 8.925, 1.057], [3.797, 6.585, 0.646], [1.194, 2.043, 4.704], [10.089, 5.343, 9.856], [4.899, 2.611, 3.826], [13.511, 2.065, 9.798], [5.488, 9.061, 2.499], [6.386, 2.775, 7.591], [10.982, 2.326, 12.015], [1.634, 9.229, 2.666], [5.09, 10.512, 6.074], [0.409, 5.608, 2.751], [1.249, 11.302, 5.817], [7.718, 2.753, 11.1], [1.348, 4.554, 8.013]]}}, "run_times": ["melt and quench on a learned NEP in LAMMPS, and an anneal on PET-MAD-S 1.6, 6 runs (100 atoms): 758 to 913 s each on 4 vCPUs (Intel Xeon).", "r²SCAN+rVV10 relaxation in VASP, 6 runs (100 atoms): 451 to 1,382 s each on 16 vCPUs (AMD EPYC, Intel Xeon).", "r²SCAN response to a field in VASP, 3 runs (100 atoms): 1,201 to 4,491 s each on 16 vCPUs (AMD EPYC, Intel Xeon).", "r²SCAN+rVV10 elastic constants in VASP, 6 runs (100 atoms): 593 to 1,053 s each on 16 vCPUs (AMD EPYC, Intel Xeon).", "HSE06 levels in VASP, 4 runs (100 atoms): 106 to 168 s each on 16 vCPUs (Intel Xeon).", "r²SCAN optical spectrum in VASP, 4 runs (100 atoms): 316 to 831 s each on 16 vCPUs (Intel Xeon).", "r²SCAN+rVV10 force constants in VASP, 2 runs (100 atoms): 390 to 430 s each on 16 vCPUs (Intel Xeon).", "r²SCAN response to a field in VASP, with no result: 100 s on 16 vCPUs (AMD EPYC)."]}